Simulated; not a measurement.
{"formula": "K2TmYO4", "space_group": "P2/m", "property": "band gap", "method": {"name": "HSE06, without phonons or spin–orbit coupling", "program": "our DFT code", "known_error": "In our tests on crystals other than halides to which it gave 4 to 6 eV, HSE06 missed 14 measured band gaps by 0.4 eV on average, nearly always too narrow, and 28 edges of absorption by as much, either way."}, "notes": ["Real 4f levels can lie within the gap, and absorb light below it.", "Coordinates of k are in the reciprocal axes of the conventional cell.", "The remaining notes are on the crystal's structure and ground state.", "Tm is calculated as trivalent, with its 4f electrons held in the core, so their moment and levels are left out. Its PAW file is pslibrary's, regenerated with an added f projector that was set by agreement with VASP.", "Tm's empty 4f level may really lie below the conduction band, and narrow the gap."], "structure": {"cell": {"a": 5.926, "b": 3.421, "c": 6.492, "beta": 107.72}, "sites": [["K", "1a", 0, 0, 0], ["K", "1e", 0.5, 0.5, 0], ["Tm", "1f", 0, 0.5, 0.5], ["Y", "1g", 0.5, 0, 0.5], ["O", "2m", 0.2241, 0, 0.6843], ["O", "2n", 0.2674, 0.5, 0.3147]], "relaxed_in": "r²SCAN", "starting_structure": "a calculated one from the Alexandria database"}, "values": {"band_gap_eV": 5.63, "gap_type": "indirect, but nearly direct", "valence_top_at": "Γ", "conduction_bottom_at": "zone-boundary point k = (0.5, 0.5, −0.5)", "least_direct_gap_eV": 5.65, "least_direct_gap_at": "Γ"}, "ground_state": {"method": "r²SCAN", "program": "our DFT code", "energy_above_hull_meV_per_atom": 2, "band_gap_eV": 4.56, "magnetic_order_without_4f_moments": "none"}, "run_times": {"this_property": ["Our DFT code, HSE06 single point with band energies (8 atoms, 48 k-points, bands at 5 k-points): 55 s on 16 vCPUs (Intel Xeon)."]}}